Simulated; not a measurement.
{"formula": "Pb3SnCl8", "space_group": "C2", "property": "Bader charges", "method": {"name": "r²SCAN+rVV10, with Bader's analysis of the density", "program": "our DFT code", "known_error": "In our tests on over 100 crystals, our DFT code's and VASP's mean charges of an element differed by 0.01 e in the median, and by about 0.3 e at most, in perchlorates, where our DFT code's match a calculation with all the electrons."}, "notes": ["Sites are numbered by element in the order of the structure's list, and are given only where an element's atoms differ by 0.05 e or more.", "A Bader charge is not an oxidation state: in a salt it's usually smaller, and in an alloy it also counts how the atoms share the space.", "Our own script averages the atoms' charges, and gives any maximum of the density on a bond between two like atoms of a non-metal or metalloid to those atoms.", "The values leave out spin–orbit coupling.", "The remaining notes are on the crystal's structure and ground state.", "Without spin–orbit coupling, the gap in r²SCAN+rVV10 of a halide of Tl or Pb is typically about 10% too narrow.", "With spin–orbit coupling a gap in r²SCAN+rVV10 is usually too narrow, so it needn't be nearer the real one than the gap without."], "caution": "The crystal's structure or ground state is in some doubt; see the notes after the results.", "structure": {"cell": {"a": 9.054, "b": 13.51, "c": 6.767, "beta": 125.66}, "sites": [["Pb", "2a", 0, 0, 0], ["Pb", "2a", 0, 0.4314, 0], ["Pb", "2b", 0, 0.7439, 0.5], ["Sn", "2b", 0, 0.3133, 0.5], ["Cl", "4c", 0.13, 0.1812, 0.3623], ["Cl", "4c", 0.1364, 0.5696, 0.8538], ["Cl", "4c", 0.1906, 0.9248, 0.4976], ["Cl", "4c", 0.1986, 0.8206, 0.0042]], "relaxed_in": "r²SCAN+rVV10", "starting_structure": "a calculated one from the Alexandria database"}, "values": {"mean_charges_e": {"Pb": 1.36, "Sn": 1.31, "Cl": -0.67}, "charges_of_unlike_sites_e": {"Pb1": 1.38, "Pb2": 1.31, "Pb3": 1.38}, "mean_basin_volumes_Å3": {"Pb": 23.3, "Sn": 22.1, "Cl": 30.3}}, "ground_state": {"method": "r²SCAN+rVV10", "program": "our DFT code", "energy_above_hull_meV_per_atom": 51, "magnetic_order": "none"}, "notes_on_the_results": {"notes": ["The remaining notes are on the crystal's structure and ground state.", "The crystal's relaxation began in space group P1 with 12 atoms in the primitive cell, and ended within 0.03 Å of the higher symmetry of space group C2.", "Started from a learned potential's guess instead, DFT relaxes the crystal into another form, with space group C2 and 27.98 Å³ per atom, which is 7 meV per atom lower, and which the energy above the hull doesn't count."]}, "run_times": {"this_property": ["Our DFT code, r²SCAN+rVV10 single point with Bader charges (12 atoms, 150 k-points): 33 s on 16 vCPUs (Intel Xeon)."]}}